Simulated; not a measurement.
{"title": "First ligand exchange, on α-cristobalite SiO₂(101) with 4.9 single silanols per nm²: SnMe(NMe₂)₃ binds at O–H and loses Me as CH₄", "sort": "first ligand exchange", "process": "Steps of this sort occur in a precursor's half-cycle of atomic layer deposition. These molecules and this surface are one of many combinations that were calculated for comparison, and need not be a working process.", "equation": "O–H* + SnMe(NMe₂)₃ → O–Sn(NMe₂)₃* + CH₄", "notation": "A star marks what is bound to the surface. Me is methyl and NMe₂ is dimethylamido.", "surface": "α-cristobalite SiO₂(101) with 4.9 single silanols per nm²", "molecules": ["SnMe(NMe₂)₃, tris(dimethylamido)(methyl)tin", "CH₄, methane"], "series": [{"series": "on several surfaces: SnMe(NMe₂)₃ binds at X–H and loses Me as CH₄", "what_changes": "the surface", "here": "α-cristobalite SiO₂(101) with 4.9 single silanols per nm²"}, {"series": "on α-cristobalite SiO₂(101) with 4.9 single silanols per nm²: MMe(NMe₂)₃ binds at O–H and loses Me as CH₄", "what_changes": "the central atom M", "here": "Sn"}, {"series": "on α-cristobalite SiO₂(101) with 4.9 single silanols per nm²: Sn(NMe₂)₃L binds at O–H and loses L as HL", "what_changes": "the ligand L", "here": "Me"}, {"series": "on α-cristobalite SiO₂(101) with 4.9 single silanols per nm²: a precursor of Sn binds at O–H and loses Me as CH₄", "what_changes": "the rest of the precursor", "here": "SnMe(NMe₂)₃"}, {"series": "on α-cristobalite SiO₂(101) with 4.9 single silanols per nm²: SnMe(NMe₂)₃ binds at O–H and loses L as HL", "what_changes": "which ligand L reacts", "here": "Me"}], "method": {"slab": "The slab was cut from the bulk crystal, with two sheets of tetrahedra. Its lowest layers are held at the bulk's places, and their cut bonds are capped with H. Its top was annealed with the learned potential PET-MAD-S 1.6, and r²SCAN+rVV10 then chose among several forms. The cell has r²SCAN+rVV10's own lattice constants. For this record DFT relaxed all but the 40 held atoms of the slab's 112 (Si₃₂H₁₆O₆₄), in a periodic cell of 12.86 by 12.86 Å at 99° (1.63 nm²) that is 27.5 Å high. Any DFT that went into making the slab beforehand, as for its lattice constants, was done in our DFT code, another plane-wave PAW code.", "dft": "Plane-wave PAW DFT in VASP 6.6.1, with a cutoff of 500 eV, the Γ point alone, Gaussian smearing of 0.01 eV and a dipole correction. Each gas is one molecule in a box, at the same cutoff. The PAW datasets are VASP's C_GW_new, H_GW, N_GW_new, O_GW_new, Si and Sn_d, whose projectors are applied in real space on slabs. Structures were converged on r²SCAN+rVV10's own forces, to 0.03 eV/Å unless a doubt says otherwise, by our optimiser, in which a learned potential only chooses the next point. Each energy is then a single point from a fresh start, with its total moment held at a whole number. Where a closed shell on a slab had orbitals that polarise easily, or a narrow gap, a start with opposed moments was tried too, and a triplet if that won, if the gap was narrow or, in r²SCAN+rVV10, if one atom had filled and empty levels close together. A molecule with a small gap was tried at other total moments. Other methods began from r²SCAN+rVV10's moments, and on a slab kept an open shell's total. The lowest state is given, and that search can miss a lower one. The values in HSE06-D3(BJ), rev-vdW-DF2 and RPBE are such single points on r²SCAN+rVV10's structures, and not those methods' own minima or saddles. RPBE has no dispersion term, so can put a state that dispersion binds, as it does a large adsorbed molecule, far too high. Short launches in RPBE start each run, seed its spins, and print the charges of r²SCAN+rVV10's orbitals, which they then hold still. Their energies and forces, of which VASP can warn, aren't used.", "search": "Paths were searched with the potential PET-MAD (PET-MAD-S 1.6, learned from r²SCAN without spin), with D3(BJ) added. From 8 choices of reacting atoms it relaxed 219 poses with the bonds half made, tried to climb from 32 of them to saddles, and drove the bonds from 20 other starts, and found 52 paths, repeats included. The choices were of these sorts: at an OH bonded to one Si, with that group's own hydrogen; at an OH bonded to one Si, with the proton of a neighbour, an OH bonded to one Si; at an OH bonded to one Si, with that group's own hydrogen, from a start that also touches an OH bonded to one Si. A second learned potential made 182 further searches for saddles and relaxed 200 poses of the adsorbed gas. 8 of the lowest paths were then tried in DFT. The record gives one that runs downhill from the gas if there is one, and otherwise the lowest, preferring those without side reactions. Each saddle has a negative curvature in DFT, and was followed down on both sides. A lower path, or another reaction altogether, may exist. Any barrier between the gas and the path's start wasn't searched for in DFT.", "clusters": "A value “on a cluster” is the slab's in HSE06-D3(BJ), plus the named method's less HSE06-D3(BJ)'s on C7H29N3O2Si2Sn, which is cut from each structure around the reacting atoms, with H on its 6 cut bonds. A gas is its own cluster. Those runs are PySCF's, all-electron and scalar-relativistic (X2C), with density fitting and no counterpoise correction. The functionals are in x2c-TZVPPall with added diffuse functions, and the VV10 and rVV10 terms are evaluated on densities that were converged without them. Whatever the cluster leaves out, such as most of a molecule's binding by dispersion, stays the hybrid's. As a test of the cut, the change from r²SCAN+rVV10 to HSE06-D3(BJ) in the barrier differs by 0.02 eV between cluster and slab, or 2% of that value. In six other cases, ωB97M-V's values on a cluster lay a mean 0.07 eV (6%) from its values on the whole slab in our DFT code, mostly binding more, and 0.19 eV (25%) for one adsorption.", "zero_point_terms": "They are harmonic, from the vibrations of 14 atoms at and around the reacting bonds, with all the others held. Each is for r²SCAN+rVV10's own states, and needn't suit a method whose value is between others. None is given for a value whose free molecule isn't wholly among those atoms. DFT's are from central differences of 0.03 Å, which soften the turning of an X–H, so that a free H₂'s or HF's reads up to about 200i cm⁻¹. "}, "known_errors": ["This sort of step missed our check against measurements. Against 4 measured apparent activation energies, of silanes with silica's OH and of water with Al–CH₃, with zero-point terms added, r²SCAN+rVV10 was off by 0.27 eV on average (31% of their mean size), and too low in 2. On the same structures the error was 0.26 eV (30%) in HSE06-D3(BJ), 0.28 eV (33%) in rev-vdW-DF2, 0.48 eV (56%) in RPBE. Of 5 differences over 0.3 eV between those cases, r²SCAN+rVV10 had the right sign in 3, and was off by 0.45 eV (55%) on average. One reference was measured in supercritical CO₂, and one is our slope through two measured rates. No barrier of a metal precursor, or on a nitride, was checked. As a rough test of energies, one molecule's ligand exchanges in r²SCAN+rVV10 released this share of a whole cycle's measured heat, which includes the film's condensation: 72% for Al₂O₃. These checks, and any counts of repeated searches, are from calculations in our DFT code, another code. On our DFT code's structures for 81 cases, VASP's barriers and energies differed from that code's by a mean 0.016 eV in r²SCAN+rVV10 (1.4% of their mean size), by 0.009 eV or less in HSE06-D3(BJ) and RPBE (under 1%), and by 0.031 eV in rev-vdW-DF2 (3%). In the 38 quickest of 64 cases that were repeated whole, r²SCAN+rVV10's values differed by a median 0.013 eV (1%). But three of those searches ended with another path or site, and had values up to fourfold, or 1.5 eV, apart.", "In 97 random steps of this kind, searched with one potential, a second search with twice the tries found a path more than 0.1 eV lower, or one with no barrier, in 16, where barriers averaged 0.9 eV. Three slower ones hadn't ended, and neither search can find a mechanism that wasn't among its routes.", "In our DFT code, a finer k-mesh moved barriers and reaction energies by under 0.01 eV on average (under 1%), and by 0.17 eV at most.", "Energies are electronic ones, extrapolated to no smearing, with no zero-point, thermal or entropy terms and no spin–orbit coupling. They hold for this slab and coverage, and the slab's size wasn't varied for this case."], "doubts": ["Some of these results are doubtful; see the notes after them."], "reacting_bonds": {"site_and_mechanism": "at an OH bonded to one Si, with that group's own hydrogen, from a start that also touches an OH bonded to one Si (as the search began, since a pair that it drew together doesn't meet on the path)", "bonds_to_form": ["H110–C114", "Sn113–O106"], "bonds_to_break": ["O106–H110", "Sn113–C114"], "pairs_that_the_search_drew_together": ["Sn113–O98"]}, "outcome": "One saddle was found on the path.", "values": [{"quantity": "barrier", "definition": "The energy of the saddle less that of the adsorbed complex. The path itself starts 0.23 eV above the latter, and no barrier between those two was calculated.", "eV": {"r²SCAN+rVV10": 1.38, "HSE06-D3(BJ)": 1.6, "rev-vdW-DF2": 1.44, "RPBE": 1.76, "ωB97M-V on a cluster": 1.61}, "agreement": "The slab's 3 methods with dispersion span 0.22 eV, or 16% of r²SCAN+rVV10's value.", "zero_point_term_to_add_eV": {"r²SCAN+rVV10": -0.13}}, {"quantity": "saddle's energy from the gas", "definition": "The energy of the saddle less that of the reactants apart. It's negative where the saddle lies below the gas's level.", "eV": {"r²SCAN+rVV10": 0.03, "HSE06-D3(BJ)": 0.18, "rev-vdW-DF2": 0.1, "RPBE": 1.5, "ωB97M-V on a cluster": 0.27}, "agreement": "The slab's 3 methods with dispersion agree on the sign, and span 0.15 eV."}, {"quantity": "reverse barrier", "definition": "The energy of the saddle less that of the path's end.", "eV": {"r²SCAN+rVV10": 1.87, "HSE06-D3(BJ)": 2.02, "rev-vdW-DF2": 1.83, "RPBE": 2.17, "ωB97M-V on a cluster": 2.13}, "agreement": "The slab's 3 methods with dispersion span 0.19 eV, or 10% of r²SCAN+rVV10's value.", "zero_point_term_to_add_eV": {"r²SCAN+rVV10": -0.1}}, {"quantity": "adsorption energy", "definition": "The energy of the adsorbed complex less that of the reactants apart. It's negative where the gas binds, before it reacts. Only places near the reacting sites were searched.", "eV": {"r²SCAN+rVV10": -1.35, "HSE06-D3(BJ)": -1.41, "rev-vdW-DF2": -1.33, "RPBE": -0.25, "ωB97M-V on a cluster": -1.34}, "agreement": "The slab's 3 methods with dispersion agree on the sign, and span 0.08 eV, or 6% of r²SCAN+rVV10's value. RPBE, without dispersion, has the same sign as r²SCAN+rVV10."}, {"quantity": "reaction energy", "definition": "The energy of the products apart less that of the reactants apart. It's negative where the step releases energy. The surface after was relaxed from this path's end, and may not be in its lowest form.", "eV": {"r²SCAN+rVV10": -1.7, "HSE06-D3(BJ)": -1.68, "rev-vdW-DF2": -1.59, "RPBE": -0.75, "ωB97M-V on a cluster": -1.71}, "agreement": "The slab's 3 methods with dispersion agree on the sign, and span 0.11 eV, or 6% of r²SCAN+rVV10's value. RPBE, without dispersion, has the same sign as r²SCAN+rVV10."}, {"quantity": "reaction energy before anything leaves", "definition": "The energy of the path's end less that of the reactants apart.", "eV": {"r²SCAN+rVV10": -1.85, "HSE06-D3(BJ)": -1.84, "rev-vdW-DF2": -1.73, "RPBE": -0.67, "ωB97M-V on a cluster": -1.86}, "agreement": "The slab's 3 methods with dispersion agree on the sign, and span 0.12 eV, or 6% of r²SCAN+rVV10's value. RPBE, without dispersion, has the same sign as r²SCAN+rVV10."}, {"quantity": "desorption energy of what leaves", "definition": "The energy of the products apart less that of the path's end. It includes the surface's relaxation afterwards, and no barrier to it was searched for.", "eV": {"r²SCAN+rVV10": 0.15, "HSE06-D3(BJ)": 0.16, "rev-vdW-DF2": 0.14, "RPBE": -0.08, "ωB97M-V on a cluster": 0.15}, "agreement": "The slab's 3 methods with dispersion agree on the sign, and span 0.02 eV, or 13% of r²SCAN+rVV10's value. RPBE, without dispersion, has the opposite sign to r²SCAN+rVV10.", "zero_point_term_to_add_eV": {"r²SCAN+rVV10": -0.02}}], "rate_constants": {"about": "log₁₀ of rates in s⁻¹ over one saddle at one site, by harmonic transition-state theory. Each takes its method's energies, and r²SCAN+rVV10's quantum vibrations of the atoms that the zero-point terms cover, with those under 50 cm⁻¹ raised to that. The spread is that of the methods with dispersion. It isn't the whole error, since tunnelling, other paths, anharmonic motion and the other atoms' entropy are left out. None is given where a barrier is too low for the theory, or from a molecule that the method binds by under 3kT. They haven't been checked against measurements, and aren't rates of growth or etching.", "tables": [{"of": "From the adsorbed complex over the saddle. The molecule can desorb instead, so this doesn't rank gases by how readily they react.", "rates": [{"celsius": 100, "log10_per_second": {"r²SCAN+rVV10": -4.4, "HSE06-D3(BJ)": -7.4, "rev-vdW-DF2": -5.2, "RPBE": -9.5, "ωB97M-V on a cluster": -7.6}, "spread_in_decades": 3.2}, {"celsius": 200, "log10_per_second": {"r²SCAN+rVV10": -0.8, "HSE06-D3(BJ)": -3.1, "rev-vdW-DF2": -1.4, "RPBE": -4.8, "ωB97M-V on a cluster": -3.3}, "spread_in_decades": 2.5}, {"celsius": 300, "log10_per_second": {"r²SCAN+rVV10": 1.6, "HSE06-D3(BJ)": -0.3, "rev-vdW-DF2": 1.1, "RPBE": -1.7, "ωB97M-V on a cluster": -0.5}, "spread_in_decades": 2.1}, {"celsius": 400, "log10_per_second": {"r²SCAN+rVV10": 3.3, "HSE06-D3(BJ)": 1.6, "rev-vdW-DF2": 2.8, "RPBE": 0.5, "ωB97M-V on a cluster": 1.5}, "spread_in_decades": 1.8}]}, {"of": "Backwards from the path's end over the saddle. The molecule can desorb instead, so this doesn't rank gases by how readily they react.", "rates": [{"celsius": 100, "log10_per_second": {"r²SCAN+rVV10": -13.5, "HSE06-D3(BJ)": -15.5, "rev-vdW-DF2": -12.9, "RPBE": null, "ωB97M-V on a cluster": -16.9}, "spread_in_decades": 4.0}, {"celsius": 200, "log10_per_second": {"r²SCAN+rVV10": -8.5, "HSE06-D3(BJ)": -10.1, "rev-vdW-DF2": null, "RPBE": null, "ωB97M-V on a cluster": -11.3}}]}]}, "notes": ["A separate search over sites and conformers found no product of this equation alone that lies more than 0.05 eV below this path's.", "HSE06-D3(BJ)'s exact exchange is on VASP's coarser grid (PRECFOCK = Fast). "], "states": {"about": "All of these are r²SCAN+rVV10's, unless a key names another method. An atom's number is its place in the cell, and a bonded neighbour is any atom within about 1.3 times the sum of the covalent radii, which at a saddle can be a mere contact. Energies count from the surface before the step, with any arriving gas far away. An imaginary wavenumber is from DFT's curvature along a direction that the optimiser's model gave, so its size is roughly a lower limit. Stiff vibrations are the harmonic ones above 1300 cm⁻¹, of the atoms around the reacting bonds alone. A slab's gap and edges are those of the whole thin slab at its k-points, surface states and underside included, so they aren't the material's own. Where a molecule has no bound empty level, its LUMO is a state of its box. The dipole is the whole cell's, and is positive where its positive end is on top. Bader's charges are from VASP's smooth valence density, in basins that critic2 found, and in tests lay up to 0.23 e from those of our DFT code (about 6% of Si's, and 10% of H's). ", "in_order": [{"state": "the surface before the step", "is": "a minimum", "lengths_Å": {"O106–H110": 0.96}, "stiff_vibrations_per_cm": [3706, 3774], "bonded_neighbours_Å": {"O98": "H102 0.97, Si74 1.63", "O106": "H110 0.96, Si82 1.63", "H110": "O106 0.96"}, "bader_charges_e": {"O98": -1.5, "O106": -1.47, "H110": 0.67}, "gap_eV": {"r²SCAN+rVV10": 6.71, "HSE06-D3(BJ)": 7.75}, "band_edges_from_the_vacuum_eV": {"r²SCAN+rVV10": {"highest_filled": -8.31, "lowest_empty": -1.6}, "HSE06-D3(BJ)": {"highest_filled": -9.2, "lowest_empty": -1.44}}, "dipole_e_Å": -0.1}, {"state": "the arriving gas", "is": "a molecule of SnC₇H₂₁N₃", "lengths_Å": {"Sn113–C114": 2.14}, "stiff_vibrations_per_cm": [1447, 1451, 3044, 3141, 3144], "bonded_neighbours_Å": {"Sn113": "N137 2.03, N119 2.04, N128 2.04, C114 2.14", "C114": "H117 1.09, H116 1.09, H115 1.09, Sn113 2.14"}, "bader_charges_e": {"Sn113": 1.95, "C114": -0.29}, "homo_lumo_gap_eV": {"r²SCAN+rVV10": 3.95, "HSE06-D3(BJ)": 4.54}}, {"state": "the adsorbed complex", "is": "a minimum off the path, the lowest that was found with the gas whole, which may lie at another site", "energy_eV": -1.35, "lengths_Å": {"Sn113–C114": 2.13, "N128–H102": 1.59, "N119–H104": 1.64}, "stiff_vibrations_per_cm": [1302, 1444, 1453, 2451, 3037, 3139, 3141, 3634], "bonded_neighbours_Å": {"H102": "O98 1.03", "H104": "O100 1.02", "Sn113": "N137 2.04, N119 2.08, N128 2.10, C114 2.13", "C114": "H115 1.09, H116 1.09, H117 1.09, Sn113 2.13", "N119": "C120 1.47, C118 1.47, Sn113 2.08", "N128": "C129 1.47, C127 1.47, Sn113 2.10"}, "bader_charges_e": {"H102": 0.65, "H104": 0.65, "Sn113": 1.92, "C114": -0.44, "N119": -1.24, "N128": -1.22, "sum over the atoms from the gas": 0.19}, "gap_eV": {"r²SCAN+rVV10": 3.87, "HSE06-D3(BJ)": 4.84}, "dipole_e_Å": 0.78}, {"state": "the path's start", "is": "a minimum", "energy_eV": -1.13, "lengths_Å": {"H110–C114": 3.22, "Sn113–O106": 3.37, "O106–H110": 0.97, "Sn113–C114": 2.14, "Sn113–O98": 5.5}}, {"state": "the saddle", "is": "a saddle", "energy_eV": 0.03, "lengths_Å": {"H110–C114": 1.4, "Sn113–O106": 2.22, "O106–H110": 1.21, "Sn113–C114": 2.44, "Sn113–O98": 4.8}, "angles_deg": {"O106–H110–C114": 162, "Sn113–C114–H110": 61, "H110–O106–Sn113": 70, "C114–Sn113–O106": 67}, "imaginary_wavenumber_per_cm": 1233, "stiff_vibrations_per_cm": [1387, 1426, 1666, 2980, 3071, 3123, 3695], "bonded_neighbours_Å": {"O98": "H102 0.97, Si74 1.63", "O106": "H110 1.21, Si82 1.62, Sn113 2.22", "H110": "O106 1.21, C114 1.40, Sn113 2.14", "Sn113": "N137 2.06, N119 2.07, N128 2.08, H110 2.14, O106 2.22, C114 2.44", "C114": "H116 1.09, H115 1.09, H117 1.10, H110 1.40, Sn113 2.44"}, "bader_charges_e": {"O98": -1.49, "O106": -1.46, "H110": 0.48, "Sn113": 2.09, "C114": -0.45}, "gap_eV": {"r²SCAN+rVV10": 3.19, "HSE06-D3(BJ)": 4.14}, "dipole_e_Å": 0.7}, {"state": "the path's end", "is": "a minimum", "energy_eV": -1.85, "lengths_Å": {"H110–C114": 1.09, "Sn113–O106": 1.95, "O106–H110": 3.82, "Sn113–C114": 4.87, "Sn113–O98": 4.61}, "bonded_neighbours_Å": {"O98": "H102 0.97, Si74 1.62", "O106": "Si82 1.61, Sn113 1.95", "H110": "C114 1.09", "Sn113": "O106 1.95, N119 2.01, N137 2.05, N128 2.08", "C114": "H117 1.09, H115 1.09, H116 1.09, H110 1.09"}, "bader_charges_e": {"O98": -1.49, "O106": -1.46, "H110": 0.0, "Sn113": 2.17, "C114": 0.1}, "gap_eV": {"r²SCAN+rVV10": 3.48, "HSE06-D3(BJ)": 4.56}, "dipole_e_Å": 0.89}, {"state": "the surface after the step", "is": "a minimum", "lengths_Å": {"Sn113–O106": 1.95, "Sn113–O98": 4.64}, "stiff_vibrations_per_cm": [3728], "bonded_neighbours_Å": {"O98": "H102 0.97, Si74 1.62", "O106": "Si82 1.61, Sn113 1.95", "Sn113": "O106 1.95, N119 2.02, N137 2.05, N128 2.08"}, "bader_charges_e": {"O98": -1.51, "O106": -1.46, "Sn113": 2.17}, "gap_eV": {"r²SCAN+rVV10": 3.49, "HSE06-D3(BJ)": 4.57}, "band_edges_from_the_vacuum_eV": {"r²SCAN+rVV10": {"highest_filled": -5.05, "lowest_empty": -1.56}, "HSE06-D3(BJ)": {"highest_filled": -5.72, "lowest_empty": -1.15}}, "dipole_e_Å": 0.89}, {"state": "the leaving gas", "is": "a molecule of CH₄", "lengths_Å": {"H110–C114": 1.09}, "bonded_neighbours_Å": {"H110": "C114 1.09", "C114": "H117 1.09, H115 1.09, H110 1.09, H116 1.09"}, "bader_charges_e": {"H110": 0.01, "C114": 0.01}, "homo_lumo_gap_eV": {"r²SCAN+rVV10": 9.67, "HSE06-D3(BJ)": 10.15}}]}, "structures": {"about": "Positions in Å of the reacting groups and the atoms that hold them, with the vacuum along +z. The slab is periodic in its plane, so two bonded atoms may be printed a cell apart. The minima and saddles are r²SCAN+rVV10's.", "the path's start": "Si74 1.22 10.66 12.38; Si82 1.29 15.41 12.73; O98 1.45 11.39 13.83; H102 2.37 11.39 14.14; O106 1.07 14.66 14.16; H110 1.11 13.70 14.13; Sn113 -0.51 15.40 17.04; C114 1.55 14.79 17.12; H115 1.64 13.75 16.81; H116 1.88 14.90 18.15; H117 2.15 15.41 16.45; C118 -1.41 14.24 19.62; N119 -1.26 15.52 18.96; C120 -0.57 16.45 19.85; H121 -2.04 14.34 20.51; H122 -1.90 13.51 18.96; H123 -0.46 13.80 19.95; H124 -0.41 17.41 19.36; H125 0.42 16.08 20.19; H126 -1.17 16.63 20.75; C127 -1.60 18.20 17.03; N128 -0.90 17.24 16.17; C129 0.29 17.87 15.58; H130 -2.40 17.71 17.58; H131 -2.04 18.99 16.40; H132 -0.93 18.68 17.75; H133 0.84 17.15 14.97; H134 -0.01 18.70 14.94; H135 0.98 18.27 16.34; C136 -3.22 14.27 16.55; N137 -1.82 14.07 16.13; C138 -1.46 12.66 16.11; H139 -3.47 15.33 16.50; H140 -3.88 13.74 15.85; H141 -3.43 13.90 17.56; H142 -0.42 12.53 15.77; H143 -1.57 12.16 17.08; H144 -2.10 12.13 15.39", "the saddle": "Si74 1.25 10.62 12.39; Si82 1.30 15.50 12.78; O98 1.51 11.20 13.89; H102 2.44 11.28 14.14; O106 1.04 14.90 14.26; H110 1.77 14.35 15.06; Sn113 0.22 15.13 16.31; C114 2.28 13.84 16.26; H115 1.85 12.97 16.77; H116 2.84 14.45 16.97; H117 3.02 13.42 15.56; C118 0.40 13.95 19.08; N119 0.35 15.22 18.37; C120 1.29 16.17 18.94; H121 0.05 14.09 20.11; H122 -0.25 13.21 18.61; H123 1.42 13.52 19.14; H124 1.32 17.09 18.35; H125 2.32 15.77 18.99; H126 0.99 16.43 19.96; C127 -1.18 17.68 17.00; N128 -0.44 17.06 15.89; C129 0.55 18.02 15.38; H130 -1.88 16.97 17.45; H131 -1.74 18.53 16.61; H132 -0.52 18.05 17.81; H133 1.14 17.59 14.57; H134 0.03 18.89 14.98; H135 1.24 18.37 16.16; C136 -2.49 13.94 16.84; N137 -1.33 13.82 15.96; C138 -0.97 12.41 15.75; H139 -2.78 14.99 16.93; H140 -3.33 13.40 16.39; H141 -2.32 13.54 17.85; H142 -0.11 12.33 15.07; H143 -0.72 11.89 16.68; H144 -1.81 11.89 15.28", "the path's end": "Si74 1.22 10.62 12.39; Si82 1.33 15.47 12.78; O98 1.38 11.19 13.90; H102 2.28 11.41 14.20; O106 1.15 14.80 14.23; H110 2.42 12.09 16.61; Sn113 0.17 15.17 15.88; C114 2.61 11.13 17.09; H115 1.69 10.79 17.57; H116 3.40 11.25 17.83; H117 2.92 10.40 16.34; C118 1.21 14.48 18.63; N119 1.58 14.69 17.25; C120 2.96 15.09 17.05; H121 1.36 15.38 19.26; H122 0.16 14.18 18.72; H123 1.82 13.67 19.06; H124 3.17 15.23 15.99; H125 3.63 14.31 17.43; H126 3.21 16.03 17.58; C127 -1.06 17.55 17.13; N128 -0.57 17.11 15.81; C129 0.44 18.07 15.33; H130 -1.79 16.84 17.53; H131 -1.55 18.52 17.02; H132 -0.25 17.67 17.87; H133 0.79 17.81 14.33; H134 -0.02 19.06 15.26; H135 1.31 18.15 16.01; C136 -2.52 14.13 16.83; N137 -1.36 13.82 16.00; C138 -0.92 12.43 16.15; H139 -2.90 15.13 16.58; H140 -3.33 13.42 16.59; H141 -2.33 14.07 17.91; H142 -0.08 12.22 15.49; H143 -0.62 12.19 17.19; H144 -1.74 11.76 15.87"}, "notes_on_the_results": {"doubts": ["One of the potential's lowest adsorbed complexes reacted as DFT relaxed it, by this step or another, so there may be a way with no barrier, or a deeper well before the saddle."]}, "run_times": ["search for the step's paths with the learned potential PET-MAD and D3(BJ) (144 atoms): 5,127 s on 16 vCPUs (Intel Xeon).", "first guesses at the step's saddles with the learned potential PET-MAD and D3(BJ) (144 atoms): 652 s on 16 vCPUs (Intel Xeon).", "searches for saddles and their ends with a learned potential, and not DFT, 3 runs (144 atoms): 41 to 214 s each on one shared H100.", "relaxations with a learned potential, and not DFT, 2 runs (139 to 144 atoms): 34 to 46 s each on one shared H100.", "checks of the proposed structures with the learned potential PET-MAD and D3(BJ), 2 runs (144 atoms): 53 to 276 s each on 8 vCPUs (Intel Xeon).", "search for the lowest product with the learned potential PET-MAD and D3(BJ) (144 atoms): 616 s on 16 vCPUs (Intel Xeon).", "single points of a molecule or a capped cluster in HSE06-D3(BJ), ωB97M-V, r²SCAN+rVV10, in a triple-zeta basis, in PySCF, 2 runs (5 to 12 atoms): 11 to 54 s each on 8 vCPUs (AMD EPYC).", "single points of a molecule or a capped cluster in HSE06-D3(BJ), ωB97M-V, r²SCAN+rVV10, in a triple-zeta basis, in PySCF, 5 runs (32 to 44 atoms): 237 to 694 s each on 16 vCPUs (AMD EPYC)."]}